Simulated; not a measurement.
{"formula": "Bi2ZnPtO6", "space_group": "P2_1/c", "property": "elastic stiffness", "method": {"name": "r²SCAN, from the stresses under strains of about 1% with the atoms relaxed, at 0 K", "program": "dft", "known_error": "In our tests of r²SCAN on semiconductors and insulators without moments, the bulk modulus was typically 6% from the measured one (167 crystals), and the shear modulus 4%, mostly too high (57)."}, "notes": ["The constants are the independent ones, in Voigt's notation, with x along a and y in the plane of a and b.", "The first three moduli are a polycrystal's, as Hill's means of Reuss's and Voigt's bounds, and they give the sound speeds and the Debye temperature. The hydrostatic bulk modulus is a single crystal's, in the limit of zero pressure. The minimum conductivity is Cahill's estimate of what vibrations alone would carry in the same solid fully disordered, at high temperature, and isn't the crystal's.", "An elastically stable crystal can still have unstable vibrations.", "The values leave out spin–orbit coupling.", "The remaining notes are on the crystal's structure and ground state.", "The gap of an oxide of Zn, Cd, In or tetravalent Sn in r²SCAN is often half the real one."], "structure": {"cell": {"a": 5.551, "b": 5.816, "c": 9.491, "beta": 124.14}, "sites": [["Bi", "4e", 0.2349, 0.0669, 0.7291], ["Zn", "2a", 0, 0, 0], ["Pt", "2d", 0.5, 0, 0.5], ["O", "4e", 0.1594, 0.0431, 0.256], ["O", "4e", 0.2048, 0.6762, 0.021], ["O", "4e", 0.3509, 0.2274, 0.0657]], "relaxed_in": "r²SCAN", "starting_structure": "a calculated one from the Alexandria database"}, "values": {"bulk_modulus_GPa": 110, "shear_modulus_GPa": 47.2, "young_modulus_GPa": 124, "poisson_ratio": 0.31, "elastically_stable": true, "elastic_constants_GPa": {"C11": 190, "C12": 77.2, "C13": 71.6, "C22": 153, "C23": 98.4, "C33": 157, "C44": 69.9, "C55": 61.4, "C66": 35.2, "C15": -12.1, "C25": -0.7, "C35": 2.5, "C46": -0.5}, "density_g_per_cm3": 10.1, "hydrostatic_bulk_modulus_GPa": 110, "bulk_modulus_bounds_GPa": [110, 111], "shear_modulus_bounds_GPa": [44.2, 50.2], "universal_anisotropy_index": 0.68, "bulk_over_shear_modulus": 2.34, "young_moduli_along_x_y_z_GPa": [144, 84.5, 90.0], "linear_compressibilities_along_x_y_z_per_TPa": [2.85, 3.09, 3.12], "longitudinal_sound_speed_km_per_s": 4.13, "transverse_sound_speed_km_per_s": 2.16, "mean_sound_speed_km_per_s": 2.41, "debye_temperature_K": 308, "minimum_lattice_thermal_conductivity_W_per_m_K": 0.86}, "ground_state": {"method": "r²SCAN", "program": "dft", "energy_above_hull_meV_per_atom": 44, "magnetic_order": "none"}, "run_times": {"this_property": ["r²SCAN relaxation in a fixed cell for the elastic constants, 9 runs (20 atoms, 72 k-points): from 7 s (1 step) to 38 s (5 steps) on 16 vCPUs, summing to 2.7 min."]}}